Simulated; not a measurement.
{"formula": "RbMoH2Cl8", "space_group": "P-1", "property": "effective masses", "method": {"name": "r²SCAN+U+rVV10 without spin–orbit coupling or phonons, as the bare bands' conductivity masses, averaged over each edge's carriers at 300 K", "program": "The DFT code and BoltzTraP2 26.3.1"}, "notes": ["A carrier's mass is the harmonic mean over directions.", "The distance to the next band is the least at one k-point, among the states within 0.1 eV of the edge.", "A density-of-states mass is that of one band with both spins which would hold as many carriers.", "The moments are held in their order, which a real crystal may have lost at 300 K. Another order, even of nearly the same energy, can halve or double a heavy mass.", "Values are capped at 50 mₑ. A heavier mass is only rough, and the interpolation's noise can make it far too light.", "These masses can depend strongly on the U, and with the same U two codes differed by a quarter in one of our tests. Real carriers in such a crystal may hop as small polarons, which are left out.", "Coordinates of k are in the reciprocal axes of the conventional cell.", "The remaining notes are on the crystal's structure and ground state.", "r²SCAN+U+rVV10 can choose the wrong magnetic order, or give one to a crystal that really has none."], "caution": "Some of these results are doubtful; see the notes after them.", "structure": {"cell": {"a": 6.041, "b": 6.107, "c": 8.87, "alpha": 77.76, "beta": 76.92, "gamma": 77.62}, "sites": [["Rb", "1a", 0, 0, 0], ["Mo", "1b", 0, 0, 0.5], ["H", "2i", 0.4771, 0.7027, 0.2738], ["Cl", "2i", 0.177, 0.2043, 0.2632], ["Cl", "2i", 0.073, 0.2564, 0.6357], ["Cl", "2i", 0.355, 0.7677, 0.526], ["Cl", "2i", 0.5346, 0.6892, 0.1248]], "relaxed_in": "r²SCAN+U+rVV10 (U = 2.7 eV on Mo)", "starting_structure": "a calculated one from the Alexandria database"}, "values": {"electron_mass_mₑ": 2.8, "electron_masses_by_direction_mₑ": {"at 11° from the normal to the bc plane": 1.5, "at 2° from b": 2.5, "normal to the ab plane": "over 50"}, "electron_mass_within_layers_mₑ": 3.0, "electron_density_of_states_mass_mₑ": 2.6, "effective_density_of_conduction_states_at_300_K_per_cm3": 1.1e+20, "conduction_bottom_at": "Γ", "distance_to_the_next_conduction_band_of_its_spin_eV": 0.11, "distance_to_the_conduction_bottom_of_the_other_spin_eV": 0.79, "hole_mass_mₑ": 6.7, "hole_masses_by_direction_mₑ": {"at 11° from [101]": 4.3, "at 22° from [11−1]": 8.0, "at 19° from the normal to the ac plane": 11}, "hole_mass_within_layers_mₑ": 5.7, "hole_density_of_states_mass_mₑ": 5.1, "effective_density_of_valence_states_at_300_K_per_cm3": 2.9e+20, "valence_top_at": "near k = (0.14, 0.49, 0.49)", "distance_to_the_next_valence_band_of_its_spin_eV": 0.35, "distance_to_the_valence_top_of_the_other_spin_eV": 0.48}, "ground_state": {"method": "r²SCAN+U+rVV10", "program": "dft", "energy_above_hull_meV_per_atom": 32, "magnetic_order": "ferromagnetic", "kind_of_order_is_decided_in_this_method": false}, "notes_on_the_results": {"notes": ["Electrons, whose edge lies at Γ: 1.49 mₑ at 11° from the normal to the bc plane, 2.46 at 2° from b and 100 normal to the ab plane, with a harmonic mean of 2.76. Within the layers the mass runs from 1.52 mₑ along a to 44.4 at 10° from the normal to the ab plane, with a harmonic mean of 2.95. Their density-of-states mass, that of one band with both spins which would hold as many carriers as all their valleys do, is 2.62 mₑ. At the edge's own wavevector, the next band of its spin lies 0.32 eV higher. Among the states within 0.1 eV of the edge, that vertical distance falls to about 0.11 eV. The other spin's edge lies about 0.79 eV higher.", "The remaining notes are on the crystal's structure and ground state.", "The crystal's relaxation moved far from the starting structure.", "The magnetic order is undecided, since the lowest states are too close to rank with confidence.", "The gap in r²SCAN+U+rVV10 may be too narrow, but a U on Mo or W can also open a gap in a crystal that is really a metal."], "on_the_method": {"known_error": "We have no test on magnets or on bands as narrow as its holes', whose masses depend strongly on the functional and the U, and whose real carriers often hop as small polarons."}}, "run_times": {"this_property": ["r²SCAN+U+rVV10 single point with band energies, 6 runs (12 atoms, 144 k-points, spin-polarised): from 9 s (bands at 1 k-point) to 46 s (bands at 320 k-points) on 16 vCPUs, summing to 3.0 min.", "BoltzTraP2, band interpolation and Boltzmann transport (12 atoms, 5 bands, 611 irreducible k-points): 7 s on 4 vCPUs (AMD EPYC).", "Together these used 48 vCPU-minutes."]}}